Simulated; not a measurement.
{"formula": "KIrF5", "space_group": "C2/c", "property": "relaxed structure and formation energy", "method": {"name": "r²SCAN", "program": "Our DFT code, and our DFT code for spin–orbit coupling, in r²SCAN's locally collinear form", "known_error": "On oxides and halides in our tests, it missed measured formation enthalpies by 0.07 eV per atom and volumes by 1% on average. Its competing phases and elements may have used any of our builds. Put on one zero, their energies agreed within 0.13 meV per atom in nine of ten, but about one magnetic run in fifty ended in another state."}, "notes": ["DFT took every step of the relaxation. No distortion of lower symmetry was looked for, except any that an order of spins or orbitals brings, so the crystal may be unstable against one.", "The values with spin–orbit coupling rest on a further run, with no atom moved and the spins started along c. All the others leave it out. In our tests on six compounds, our DFT code and VASP differed by 0.01 eV per atom on average in the coupling's effect on the formation energy.", "The hull is built from a list of measured and predicted phases of these elements, in the same method. Most of those were relaxed by a learned potential and then loosely by DFT, which in a few left the potential's cell as it was.", "In our tests the cohesive energies of 22 transition metals missed by 0.4 eV per atom on average, and a compound carries its elements' errors in proportion.", "A label such as F1 counts that element's sites, in the structure's order.", "The formation energy is relative to bcc K, fcc Ir and F₂ molecules.", "Our list of phases has no other structure of this formula, so none was compared.", "Its gap is called direct or indirect in the zone of the magnetic cell, which is twice as large as the crystal's primitive cell and folds its bands.", "The magnetic orders were compared without spin–orbit coupling, which is strong on Ir, and can change which is lowest.", "r²SCAN can choose the wrong magnetic order, or give one to a crystal that really has none."], "caution": "Some of these results are doubtful; see the notes after them.", "structure": {"cell": {"a": 7.581, "b": 7.656, "c": 7.387, "beta": 94.11}, "sites": [["K", "4e", 0, 0.4708, 0.25], ["Ir", "4a", 0, 0, 0], ["F", "4e", 0, 0.1026, 0.25], ["F", "8f", -0.0675, 0.2325, 0.9286], ["F", "8f", 0.2453, -0.0579, 0.489]], "relaxed_in": "r²SCAN", "before_relaxation": {"source": "a calculated one from the Alexandria database", "space_group": "C2/c", "cell": {"a": 9.54, "b": 7.451, "c": 7.711, "beta": 109.53}, "sites": [["K", "4e", 0, 0.4653, 0.25], ["Ir", "4a", 0, 0, 0], ["F", "4e", 0, 0.0871, 0.25], ["F", "8f", 0.0351, 0.2539, 0.968], ["F", "8f", 0.2119, 0.0436, 0.5999]]}}, "values": {"formation_energy_eV_per_atom": -2.149, "energy_above_hull_meV_per_atom": 0, "cohesive_energy_eV_per_atom": 3.92, "band_gap_eV": 0.9, "gap_is_direct": true, "least_direct_gap_eV": 0.9, "density_g_per_cm3": 5.07, "volume_Å3_per_atom": 15.27, "magnetic_order": "antiferromagnetic", "kind_of_order_is_decided_in_this_method": true, "net_moment_μB_per_formula_unit": 0.0, "formation_energy_with_spin_orbit_eV_per_atom": -2.175, "band_gap_with_spin_orbit_eV": 0.85, "dimensions_of_bonding": 3, "is_polar": false, "nearest_neighbours_Å": {"Ir–F": 1.92, "K–F": 2.69}, "neighbours": {"K": "9 F at 2.69 to 3.01 Å", "Ir": "6 F (4 at 1.92 and 2 at 2.01 Å) [IrF₆ octahedron, angles 83 to 97°]", "F1": "2 Ir at 2.01 Å (134° apart) and 1 K at 2.82 Å", "F2": "1 Ir at 1.92 Å and 2 K at 2.69 and 3.01 Å", "F3": "1 Ir at 1.92 Å and 2 K at 2.71 and 2.72 Å"}, "shortest_distances_of_other_pairs_Å": {"Ir–Ir": 3.69, "K–K": 3.72}, "lowest_mixture_of_other_formulas": [{"formula": "KIrF6", "space_group": "R-3", "share_of_atoms": 0.762, "formation_energy_eV_per_atom": -2.138, "structure_is_by_analogy": true}, {"formula": "K2IrF6", "space_group": "P-3m1", "share_of_atoms": 0.214, "formation_energy_eV_per_atom": -2.426, "structure_is_from": "the Materials Project"}, {"formula": "Ir", "share_of_atoms": 0.024}], "energy_above_that_mixture_meV_per_atom": 0}, "notes_on_the_results": {"notes": ["The crystal's relaxation moved far from the starting structure.", "Through its 6 F, Ir shares corners with 2 Ir (Ir–F–Ir 134°). That count leaves out K.", "Without a U, the gap in r²SCAN of a compound with moments on an open d shell can be several times too narrow.", "The two runs' gaps are 0.88 eV with the coupling and 0.92 eV without it, and the gap that is given adds that change to the ground state's own. With the coupling, single spins ended up to 22° from their starting order and axis, so its changes include that.", "With spin–orbit coupling, Ir's spin density can point many ways within each atom, and r²SCAN has no unique form for that. The run with it takes the locally collinear form, which follows the spin's direction at each point. The gap and Ir's spin can depend strongly on that choice, and on the code. The projected form, which is our DFT code's default and takes only the spin along one axis, tends to give narrower gaps, and the multicollinear form wider ones. None is known to be the most accurate. We haven't tested this form's energies or densities of states against another code."]}, "run_times": {"relaxation_and_ground_state": ["The learned potential PET-MAD, first guess at the structure, which DFT may not use (14 atoms): 17 s on 4 vCPUs (AMD EPYC).", "Our DFT code, r²SCAN single point, 4 runs (14 atoms): from 11 s to 36 s (both of those: 45 k-points, spin-polarised) on 4 vCPUs (Intel Xeon), summing to 72 s.", "Our DFT code, r²SCAN single point, 32 runs (spin-polarised): from 4 s (14 atoms, 96 k-points, light settings) to 33 s (14 atoms, 240 k-points) on 16 vCPUs, summing to 9.4 min.", "Our DFT code, r²SCAN relaxation, 4 runs (14 atoms, spin-polarised): from 9 s (45 k-points, 2 steps) to 23 s (45 k-points, 12 steps) on 16 vCPUs (Intel Xeon), summing to 70 s.", "Our DFT code, r²SCAN single point with band energies, 2 runs (28 atoms, 96 k-points, spin-polarised): 43 s (bands at 26 k-points) and 2.5 min (bands at 123 k-points) on 16 vCPUs (Intel Xeon).", "Our DFT code, r²SCAN single point with band energies (28 atoms, 36 k-points, bands at 14 k-points, spin-polarised): 17 s on 16 vCPUs (Intel Xeon).", "Our DFT code, r²SCAN+SOC single point with band energies (28 atoms, 36 k-points, bands at 14 k-points, with a search for the band edges over many further k-points): 6.0 min on 16 vCPUs (Intel Xeon).", "Together these used 5.5 vCPU-hours."]}}